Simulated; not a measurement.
{"formula": "NiScF6", "space_group": "R-3", "property": "electronic permittivity and Born charges", "method": {"name": "HSE06 perturbation theory, with the ions held, on the structure from r²SCAN+U (U = 2.4 eV on Ni)", "program": "dft", "known_error": "In our tests of HSE06 on 15 magnetic insulators, beside four in which it gave no value or didn't finish, the electronic permittivity was typically 6% from the measured one, and no crystal's mean error was much over 10%, except in two compounds of Eu, whose values were 20 and 51% too high."}, "notes": ["The remaining notes are on the crystal's structure and ground state.", "In our tests on five chlorides and bromides, the gap in r²SCAN with a U was up to 1.5 eV too narrow. We have tested no fluoride, whose gap may be several eV too narrow.", "r²SCAN+U can choose the wrong magnetic order, or give one to a crystal that really has none."], "caution": "Some of these results are doubtful; see the notes after them.", "values": {"electronic_permittivity": null, "refractive_index": null, "principal_refractive_indices": null, "birefringence": null, "reflectance_below_the_gap": null, "electronic_polarisability_Å3_per_formula_unit": null, "electronic_permittivity_tensor": null, "born_charges_e": null}, "structure": {"cell": {"a": 5.159, "c": 13.523}, "sites": [["Ni", "3a", 0, 0, 0], ["Sc", "3b", 0, 0, 0.5], ["F", "18f", 0.06, 0.3454, 0.5861]], "relaxed_in": "r²SCAN+U (U = 2.4 eV on Ni)", "starting_structure": "a calculated one from the Open Quantum Materials Database"}, "ground_state": {"method": "r²SCAN+U", "program": "dft", "energy_above_hull_meV_per_atom": 31, "magnetic_order": "antiferromagnetic"}, "notes_on_the_results": {"notes": ["No permittivity is given. In HSE06 this magnet came out with no gap, or almost none. Its states weren't searched in that functional, so that needn't be the lowest."]}, "run_times": {"this_property": ["HSE06 single point (16 atoms, 25 k-points, spin-polarised): 3.5 min on 16 vCPUs (Intel Xeon)."]}}